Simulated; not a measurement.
{"formula": "Ti5Sb", "space_group": "Cmmm", "property": "magnetic moments under pressure", "method": {"name": "r²SCAN, from cells of slightly less and more volume with the shape and atoms relaxed, at 0 K", "program": "dft", "known_error": "In our tests of r²SCAN on three strongly magnetic metals, the net moment's fall with pressure was within 12% of the measured one in two of them, but three times too small in YFe₂, and in 29 crystals whose d ln m/d ln V was 1 or more, another meta-GGA found no magnetic order in half, and typically differed by a factor of two in the rest."}, "notes": ["The values leave out spin–orbit coupling.", "The remaining notes are on the crystal's structure and ground state.", "r²SCAN can give a metal moments that are too large, or that the real one lacks, and can choose the wrong order."], "structure": {"cell": {"a": 4.114, "b": 13.203, "c": 3.938}, "sites": [["Ti", "2a", 0, 0, 0], ["Ti", "4i", 0, 0.3288, 0], ["Ti", "4j", 0, 0.172, 0.5], ["Sb", "2c", 0.5, 0, 0.5]], "relaxed_in": "r²SCAN", "starting_structure": "a calculated one from the Alexandria database"}, "values": {"log_moment_slope_with_log_volume": 4.11, "hydrostatic_bulk_modulus_GPa": 110}, "ground_state": {"method": "r²SCAN", "program": "dft", "energy_above_hull_meV_per_atom": 29, "magnetic_order": "antiferromagnetic"}, "notes_on_the_results": {"notes": ["With 2% less and more volume (steps of 0.02 in ln V), and the shape and atoms relaxed, in the same magnetic order, the pressure changes by +2.29 and −2.12 GPa, which is a bulk modulus of 110 GPa. Each 1% of volume changes a by 0.40%, b by 0.32% and c by 0.28%.", "The integral of the spin density's size, which is 0.45 μB per atom, changes by −8.48% when squeezed and by +7.95% when stretched, so d ln m/d ln V is 4.11."]}, "run_times": {"this_property": ["r²SCAN relaxation in a fixed cell, 8 runs (12 atoms, 480 k-points, spin-polarised): from 36 s (2 steps) to 58 s (3 steps) on 16 vCPUs (AMD EPYC), summing to 6.2 min."]}}